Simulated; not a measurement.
{"title": "Later ligand exchange, on amorphous SiO₂ with 4.1 OH per nm²: first Ni(acac)₂ binds at O–H and loses acac as Hacac; and in this step the grafted group loses acac as Hacac to another O–H", "sort": "later ligand exchange", "process": "Steps of this sort occur in a precursor's half-cycle of atomic layer deposition. These molecules and this surface are one of many combinations that were calculated for comparison, and need not be a working process.", "equation": "O–H* + O–Ni(acac)* → (O)₂Ni* + Hacac", "notation": "A star marks what is bound to the surface. The atoms before a grafted atom count the surface's hydrogens that its ligands have taken, and it may be bonded to more. acac is acetylacetonato.", "surface": "amorphous SiO₂ with 4.1 OH per nm², carrying the product of O–H* + Ni(acac)₂ → O–Ni(acac)* + Hacac. Its Ni atom is bonded to one O, one OH and one Si of the face's own", "molecules": ["Ni(acac)₂, bis(acetylacetonato)nickel", "Hacac, acetylacetone (enol)"], "series": [{"series": "on amorphous SiO₂ with 4.1 OH per nm²: first M(acac)₂ binds at O–H and loses acac as Hacac; and in this step the grafted group loses acac as Hacac to another O–H", "what_changes": "the central atom M", "here": "Ni"}, {"series": "on amorphous SiO₂ with 4.1 OH per nm²: first NiL₂ binds at O–H and loses L as HL; and in this step the grafted group loses L as HL to another O–H", "what_changes": "the ligand L", "here": "acac"}], "method": {"slab": "The slab was cut from a glass that the learned potential PET-MAD-S 1.6 quenched from the melt, and that r²SCAN+rVV10 relaxed to zero stress. Its lower part is held, and the cut bonds there are capped with H or OH. That potential chose which silanols to condense, and annealed the top, and r²SCAN+rVV10 then chose among several forms. This is one patch of 1.5 nm² of one glass, whose sites differ from each other and from other patches'. It has strained small rings, and hollows about 5 Å deep. The first exchange was kept to silanols with another Si's within 3.2 Å, so that a second is in reach. For this record DFT relaxed all but the 34 held atoms of the slab's 115 (NiSi₂₉C₅H₁₈O₆₂), in a periodic cell of 12.05 by 12.04 Å at 91° (1.45 nm²) that is 27.5 Å high.", "dft": "Plane-wave PAW DFT in our DFT code, with a cutoff of 540 eV (around which the plane waves fade out), the Γ point alone, Gaussian smearing of 0.01 eV and a dipole correction. Each gas is one molecule in a box, at the same cutoff. Structures were converged on r²SCAN+rVV10's own forces, to 0.03 eV/Å unless a doubt says otherwise, by our optimiser, in which a learned potential only chooses the next point. Each energy is then a single point with a search for lower electronic states, magnetic ones included. The values in HSE06-D3(BJ), rev-vdW-DF2, RPBE and ωB97M-V are such single points on r²SCAN+rVV10's structures, and not those methods' own minima or saddles. RPBE has no dispersion term, so can put a state that dispersion binds, as it does a large adsorbed molecule, far too high. The values on a finer k-mesh are single points on the same structures. VASP 6.6.1 repeated r²SCAN+rVV10's single points, with its own PAW datasets and a cutoff of 600 eV.", "search": "Paths were searched with the potential PET-MAD (PET-MAD-S 1.6, learned from r²SCAN without spin), with D3(BJ) added. From 8 choices of reacting atoms it relaxed 205 poses with the bonds half made, tried to climb from 32 of them to saddles, and drove the bonds from 20 other starts, and found 38 paths, repeats included. The choices were of these sorts: at an OH bonded to one Ni and one Si, with that group's own hydrogen; at an OH bonded to one Si, with that group's own hydrogen; at an OH bonded to one Ni and one Si, with the proton of a neighbour, an OH bonded to one Si. A second learned potential made 174 further searches for saddles. 5 of the lowest paths were then tried in DFT. The record gives one that runs downhill from the gas if there is one, and otherwise the lowest, preferring those without side reactions. Each saddle has a negative curvature in DFT, and was followed down on both sides. A lower path, or another reaction altogether, may exist.", "zero_point_terms": "They are harmonic, from the vibrations of 12 atoms at and around the reacting bonds, with all the others held. Each is for r²SCAN+rVV10's own states, and needn't suit a method whose value is between others. None is given for a value whose free molecule isn't wholly among those atoms.", "warnings": "The optimiser's points go through the program's interface for dynamics, which can warn of a trajectory's energy whenever the search jumps to an unrelated structure. A real change of electronic state at a given structure shows against its single point, and is then listed as a doubt."}, "known_errors": ["This sort of step missed our check against measurements. Against 4 measured apparent activation energies, of silanes with silica's OH and of water with Al–CH₃, with zero-point terms added, r²SCAN+rVV10 was off by 0.27 eV on average (31% of their mean size), and too low in 2. On the same structures the error was 0.26 eV (30%) in HSE06-D3(BJ), 0.28 eV (33%) in rev-vdW-DF2, 0.48 eV (56%) in RPBE. Of 5 differences over 0.3 eV between those cases, r²SCAN+rVV10 had the right sign in 3, and was off by 0.45 eV (55%) on average. One reference was measured in supercritical CO₂, and one is our slope through two measured rates. No barrier of a metal precursor, or on a nitride, was checked. As a rough test of energies, one molecule's ligand exchanges in r²SCAN+rVV10 released this share of a whole cycle's measured heat, which includes the film's condensation: 72% for Al₂O₃.", "In 97 random steps of this kind, searched with one potential, a second search with twice the tries found a path more than 0.1 eV lower, or one with no barrier, in 16, where barriers averaged 0.9 eV. Three slower ones hadn't ended, and neither search can find a mechanism that wasn't among its routes.", "On our structures, mostly of non-metals, VASP's single points repeated 133 of r²SCAN+rVV10's barriers to 0.008 eV on average (1% of their mean size), and 159 reaction energies to 0.012 eV (1%). A finer k-mesh moved such values by under 0.01 eV on average (under 1%), and by 0.17 eV at most.", "Energies are electronic ones, extrapolated to no smearing, with no zero-point, thermal or entropy terms and no spin–orbit coupling. They hold for this slab and coverage, and the slab's size wasn't varied for this case."], "doubts": ["Some of these results are doubtful; see the notes after them."], "reacting_bonds": {"site_and_mechanism": "at an OH bonded to one Ni and one Si, with the proton of a neighbour, an OH bonded to one Si", "bonds_to_form": ["H91–O104"], "bonds_to_break": ["O90–H91"], "pairs_that_the_search_drew_together": ["H95–O90"], "bonds_free_to_break_or_stay": ["Ni101–O104", "Ni101–O108", "O94–H95"]}, "outcome": "One saddle was found on the path. The path's largest rise is from the surface before the step to the products apart.", "values": [{"quantity": "barrier", "definition": "The energy of the saddle less that of the surface before the step. The path itself starts 0.12 eV above the latter, and no barrier between those two was calculated.", "eV": {"r²SCAN+rVV10": 0.84, "HSE06-D3(BJ)": 0.92, "rev-vdW-DF2": 0.75, "RPBE": 0.71, "ωB97M-V": 0.99, "r²SCAN+rVV10 on a finer k-mesh": 0.84, "r²SCAN+rVV10 in VASP": 0.83}, "agreement": "The slab's 4 methods with dispersion span 0.24 eV, or 29% of r²SCAN+rVV10's value.", "zero_point_term_to_add_eV": {"r²SCAN+rVV10": -0.16}}, {"quantity": "reverse barrier", "definition": "The energy of the saddle less that of the path's end.", "eV": {"r²SCAN+rVV10": 0.05, "HSE06-D3(BJ)": 0.05, "rev-vdW-DF2": 0.04, "RPBE": 0.04, "ωB97M-V": 0.13, "r²SCAN+rVV10 on a finer k-mesh": 0.05, "r²SCAN+rVV10 in VASP": 0.05}, "agreement": "The slab's 4 methods with dispersion span 0.09 eV.", "zero_point_term_to_add_eV": {"r²SCAN+rVV10": -0.14}}, {"quantity": "largest rise", "definition": "Each method's own largest rise from one state to a later one, between the reactants and the products, among the states that it calculated. In r²SCAN+rVV10 it's from the surface before the step to the products apart.", "eV": {"r²SCAN+rVV10": 2.94, "HSE06-D3(BJ)": 2.8, "rev-vdW-DF2": 3.0, "RPBE": 2.08, "ωB97M-V": 2.77, "r²SCAN+rVV10 on a finer k-mesh": 2.94}, "agreement": "The slab's 4 methods with dispersion span 0.23 eV, or 8% of r²SCAN+rVV10's value."}, {"quantity": "reaction energy", "definition": "The energy of the products apart less that of the surface before the step. It's negative where the step releases energy. The surface after was relaxed from this path's end, and may not be in its lowest form.", "eV": {"r²SCAN+rVV10": 2.94, "HSE06-D3(BJ)": 2.8, "rev-vdW-DF2": 3.0, "RPBE": 2.08, "ωB97M-V": 2.77, "r²SCAN+rVV10 on a finer k-mesh": 2.94}, "agreement": "The slab's 4 methods with dispersion agree on the sign, and span 0.23 eV, or 8% of r²SCAN+rVV10's value. RPBE, without dispersion, has the same sign as r²SCAN+rVV10."}, {"quantity": "reaction energy to the lowest product found", "definition": "The same equation's energy, to the lowest product found, which DFT relaxed from a like state that this or another case had reached on the same face. This case's series take this value. In it O96 is bonded to H95, Si72 and Ni101; O97 is bonded to Si74 and Ni101; O99 is bonded to Si79 and Ni101; Ni101 is bonded to O99, O97 and O96.", "eV": {"r²SCAN+rVV10": 1.7, "HSE06-D3(BJ)": 1.52, "rev-vdW-DF2": 2.09, "RPBE": 1.29, "ωB97M-V": 1.47, "r²SCAN+rVV10 on a finer k-mesh": 1.7}, "agreement": "The slab's 4 methods with dispersion agree on the sign, and span 0.62 eV, or 36% of r²SCAN+rVV10's value. RPBE, without dispersion, has the same sign as r²SCAN+rVV10."}, {"quantity": "reaction energy before anything leaves", "definition": "The energy of the path's end less that of the surface before the step.", "eV": {"r²SCAN+rVV10": 0.8, "HSE06-D3(BJ)": 0.87, "rev-vdW-DF2": 0.71, "RPBE": 0.67, "ωB97M-V": 0.86, "r²SCAN+rVV10 on a finer k-mesh": 0.8, "r²SCAN+rVV10 in VASP": 0.79}, "agreement": "The slab's 4 methods with dispersion agree on the sign, and span 0.16 eV, or 20% of r²SCAN+rVV10's value. RPBE, without dispersion, has the same sign as r²SCAN+rVV10.", "zero_point_term_to_add_eV": {"r²SCAN+rVV10": -0.02}}, {"quantity": "desorption energy of what leaves", "definition": "The energy of the products apart less that of the path's end. It includes the surface's relaxation afterwards, and no barrier to it was searched for.", "eV": {"r²SCAN+rVV10": 2.14, "HSE06-D3(BJ)": 1.93, "rev-vdW-DF2": 2.29, "RPBE": 1.41, "ωB97M-V": 1.9, "r²SCAN+rVV10 on a finer k-mesh": 2.14}, "agreement": "The slab's 4 methods with dispersion agree on the sign, and span 0.39 eV, or 18% of r²SCAN+rVV10's value. RPBE, without dispersion, has the same sign as r²SCAN+rVV10."}], "rate_constants": {"about": "log₁₀ of rates in s⁻¹ over one saddle at one site, by harmonic transition-state theory. Each takes its method's energies, and r²SCAN+rVV10's quantum vibrations of the atoms that the zero-point terms cover, with those under 50 cm⁻¹ raised to that. The spread is that of the methods with dispersion. It isn't the whole error, since tunnelling, other paths, anharmonic motion and the other atoms' entropy are left out. None is given where a barrier is too low for the theory, or from a molecule that the method binds by under 3kT. They haven't been checked against measurements, and aren't rates of growth or etching.", "tables": [{"of": "From the surface before the step over the saddle. The products lie above this saddle, so the whole step can be far slower.", "rates": [{"celsius": 100, "log10_per_second": {"r²SCAN+rVV10": 3.3, "HSE06-D3(BJ)": 2.2, "rev-vdW-DF2": 4.6, "RPBE": 5.0, "ωB97M-V": 1.2}, "spread_in_decades": 3.4}, {"celsius": 200, "log10_per_second": {"r²SCAN+rVV10": 5.2, "HSE06-D3(BJ)": 4.4, "rev-vdW-DF2": 6.2, "RPBE": 6.6, "ωB97M-V": 3.6}, "spread_in_decades": 2.6}, {"celsius": 300, "log10_per_second": {"r²SCAN+rVV10": 6.5, "HSE06-D3(BJ)": 5.8, "rev-vdW-DF2": 7.3, "RPBE": 7.6, "ωB97M-V": 5.1}, "spread_in_decades": 2.2}, {"celsius": 400, "log10_per_second": {"r²SCAN+rVV10": 7.3, "HSE06-D3(BJ)": 6.7, "rev-vdW-DF2": 8.0, "RPBE": 8.3, "ωB97M-V": 6.2}, "spread_in_decades": 1.8}]}]}, "notes": ["In rev-vdW-DF2 the atoms' moments differ much from r²SCAN+rVV10's in the surface after the step.", "RPBE's values are less sure, since the program warned of the surface after the step (changed spin).", "In RPBE the atoms' moments differ much from r²SCAN+rVV10's in the surface after the step.", "VASP ended with another total moment in the surface after the step, so its values from there aren't repeats of the same electronic state, and are left out."], "states": {"about": "All of these are r²SCAN+rVV10's, unless a key names another method. An atom's number is its place in the cell, and a bonded neighbour is any atom within about 1.3 times the sum of the covalent radii, which at a saddle can be a mere contact. Energies count from the surface before the step, with any arriving gas far away. An imaginary wavenumber is from DFT's curvature along a direction that the optimiser's model gave, so its size is a lower limit. Stiff vibrations are the harmonic ones above 1300 cm⁻¹, of the atoms around the reacting bonds alone. Atoms' moments are Hirshfeld's. A slab's gap and edges are those of the whole thin slab at its k-points, surface states and underside included, so they aren't the material's own. Where a molecule has no bound empty level, its LUMO is a state of its box. The dipole is the whole cell's, and is positive where its positive end is on top.", "in_order": [{"state": "the surface before the step", "is": "a minimum", "energy_eV": 0.0, "lengths_Å": {"H91–O104": 4.6, "O90–H91": 0.96, "H95–O90": 1.78, "Ni101–O104": 1.79, "Ni101–O108": 1.79, "O94–H95": 0.98}, "stiff_vibrations_per_cm": [1405, 1508, 3424, 3781], "bonded_neighbours_Å": {"O90": "H91 0.96, Si69 1.64", "H91": "O90 0.96", "O94": "H95 0.98, Si72 1.67, Ni101 1.94", "H95": "O94 0.98", "Ni101": "O108 1.79, O104 1.79, O96 1.89, O94 1.94", "O104": "C103 1.28, Ni101 1.79", "O108": "C106 1.28, Ni101 1.79"}, "bader_charges_e": {"O90": -1.44, "H91": 0.62, "O94": -1.44, "H95": 0.68, "Ni101": 1.11, "O104": -1.15, "O108": -1.13}, "gap_eV": {"r²SCAN+rVV10": 2.17, "HSE06-D3(BJ)": 4.54}, "band_edges_from_the_vacuum_eV": {"r²SCAN+rVV10": {"highest_filled": -5.22, "lowest_empty": -3.05}, "HSE06-D3(BJ)": {"highest_filled": -6.38, "lowest_empty": -1.84}}, "dipole_e_Å": -0.31}, {"state": "the path's start", "is": "a minimum", "energy_eV": 0.12, "lengths_Å": {"H91–O104": 1.85, "O90–H91": 0.98, "H95–O90": 1.86, "Ni101–O104": 1.81, "Ni101–O108": 1.79, "O94–H95": 0.98}}, {"state": "the saddle", "is": "a saddle", "energy_eV": 0.84, "lengths_Å": {"H91–O104": 1.17, "O90–H91": 1.26, "H95–O90": 1.08, "Ni101–O104": 1.86, "Ni101–O108": 1.81, "O94–H95": 1.42}, "angles_deg": {"O90–H91–O104": 162, "Ni101–O104–H91": 110}, "imaginary_wavenumber_per_cm": 707, "stiff_vibrations_per_cm": [1384, 1529, 1718, 2062], "bonded_neighbours_Å": {"O90": "H95 1.08, H91 1.26, Si69 1.65", "H91": "O104 1.17, O90 1.26", "O94": "Si72 1.63, Ni101 1.88", "H95": "O90 1.08", "Ni101": "O108 1.81, O104 1.86, O96 1.86, O94 1.88, Si72 2.46", "O104": "H91 1.17, C103 1.32, Ni101 1.86", "O108": "C106 1.26, Ni101 1.81"}, "bader_charges_e": {"O90": -1.47, "H91": 0.65, "O94": -1.43, "H95": 0.68, "Ni101": 1.1, "O104": -1.21, "O108": -1.14}, "gap_eV": {"r²SCAN+rVV10": 2.22, "HSE06-D3(BJ)": 4.12}, "dipole_e_Å": 0.21}, {"state": "the path's end", "is": "a minimum", "energy_eV": 0.8, "lengths_Å": {"H91–O104": 1.03, "O90–H91": 1.54, "H95–O90": 1.0, "Ni101–O104": 1.87, "Ni101–O108": 1.82, "O94–H95": 1.71}, "stiff_vibrations_per_cm": [1347, 1531, 1544, 2530, 3121], "bonded_neighbours_Å": {"O90": "H95 1.00, Si69 1.64", "H91": "O104 1.03", "O94": "Si72 1.62, Ni101 1.85", "H95": "O90 1.00", "Ni101": "O108 1.82, O96 1.85, O94 1.85, O104 1.87, Si72 2.45", "O104": "H91 1.03, C103 1.34, Ni101 1.87", "O108": "C106 1.26, Ni101 1.82"}, "bader_charges_e": {"O90": -1.48, "H91": 0.67, "O94": -1.43, "H95": 0.68, "Ni101": 1.1, "O104": -1.22, "O108": -1.14}, "gap_eV": {"r²SCAN+rVV10": 2.18, "HSE06-D3(BJ)": 3.83}, "dipole_e_Å": 0.33}, {"state": "the surface after the step", "is": "a minimum", "lengths_Å": {"H95–O90": 0.98, "O94–H95": 2.31}, "stiff_vibrations_per_cm": [3604], "bonded_neighbours_Å": {"O90": "H95 0.98, Si69 1.67, Ni101 1.98", "O94": "Si72 1.64, Ni101 1.87", "H95": "O90 0.98", "Ni101": "O94 1.87, O96 1.88, O90 1.98, Si72 2.41"}, "bader_charges_e": {"O90": -1.43, "O94": -1.44, "H95": 0.66, "Ni101": 1.16}, "moments_muB": {"cell": 2.0, "Ni101": 1.59, "O96": 0.18, "O94": 0.16}, "gap_eV": {"r²SCAN+rVV10": 1.43, "HSE06-D3(BJ)": 3.7}, "band_edges_from_the_vacuum_eV": {"r²SCAN+rVV10": {"highest_filled": -6.1, "lowest_empty": -4.67}, "HSE06-D3(BJ)": {"highest_filled": -7.12, "lowest_empty": -3.42}}, "dipole_e_Å": -0.31, "other_bonds_since_the_reactants": "O90–Ni101 formed"}, {"state": "the leaving gas", "is": "a molecule of C₅H₈O₂", "lengths_Å": {"H91–O104": 1.03}, "stiff_vibrations_per_cm": [1336, 1555, 1634, 2607], "bonded_neighbours_Å": {"H91": "O104 1.03", "O104": "H91 1.03, C103 1.31", "O108": "C106 1.25"}, "bader_charges_e": {"H91": 0.64, "O104": -1.2, "O108": -1.2}, "homo_lumo_gap_eV": {"r²SCAN+rVV10": 4.08, "HSE06-D3(BJ)": 4.96}}]}, "structures": {"about": "Positions in Å of the reacting groups and the atoms that hold them, with the vacuum along +z. The slab is periodic in its plane, so two bonded atoms may be printed a cell apart. The minima and saddles are r²SCAN+rVV10's.", "the path's start": "Si69 5.86 11.39 14.42; Si72 8.27 6.29 14.73; O90 6.98 10.37 15.02; H91 6.64 9.93 15.83; O94 7.80 7.81 15.24; H95 7.63 8.65 14.75; O96 7.26 5.49 15.66; Ni101 6.35 7.02 16.24; C102 4.58 10.22 18.10; C103 4.76 8.82 17.61; O104 5.78 8.64 16.84; C105 3.89 7.81 17.97; C106 4.05 6.47 17.60; C107 3.00 5.46 17.94; O108 5.04 6.02 16.95; H109 4.27 10.86 17.28; H110 3.83 10.27 18.89; H111 5.53 10.60 18.48; H112 3.03 8.07 18.58; H113 2.29 5.39 17.11; H114 3.46 4.48 18.07; H115 2.45 5.74 18.83", "the saddle": "Si69 5.91 11.32 14.44; Si72 8.23 6.45 14.73; O90 6.95 10.26 15.16; H91 6.36 9.68 16.11; O94 7.71 7.95 15.11; H95 7.39 9.31 14.88; O96 7.24 5.61 15.67; Ni101 6.41 7.17 16.22; C102 4.80 10.55 18.07; C103 4.90 9.13 17.64; O104 5.88 8.86 16.79; C105 4.07 8.15 18.10; C106 4.15 6.78 17.74; C107 3.06 5.84 18.16; O108 5.09 6.26 17.07; H109 4.50 11.18 17.24; H110 4.08 10.66 18.88; H111 5.78 10.90 18.41; H112 3.27 8.44 18.76; H113 2.29 5.84 17.38; H114 3.45 4.83 18.24; H115 2.59 6.16 19.09", "the path's end": "Si69 5.90 11.35 14.42; Si72 8.25 6.40 14.73; O90 6.99 10.38 15.15; H91 6.28 9.57 16.25; O94 7.72 7.88 15.14; H95 7.39 9.53 14.81; O96 7.24 5.54 15.65; Ni101 6.40 7.10 16.18; C102 4.75 10.48 18.05; C103 4.84 9.07 17.60; O104 5.84 8.79 16.76; C105 4.00 8.08 18.01; C106 4.09 6.71 17.63; C107 2.97 5.79 17.99; O108 5.04 6.20 16.99; H109 4.46 11.13 17.21; H110 4.01 10.59 18.84; H111 5.72 10.82 18.41; H112 3.19 8.37 18.66; H113 2.20 5.85 17.21; H114 3.33 4.76 18.02; H115 2.50 6.07 18.93"}, "notes_on_the_results": {"doubts": ["In the lowest product a proton has also moved between the face's own O atoms, onto Ni's first anchor, O96. That stays on Ni as an OH group, and the two anchors are O97 and O99.", "The total spin changes between the path's end and the products apart. The crossing between the spin states wasn't calculated, and may lie higher or slow the step.", "This path's product lies 1.2 eV above the lowest that was found in r²SCAN+rVV10, so the rise to it is this path's alone, and the step's may be far lower.", "The single point of the surface before the step has a force of 0.12 eV/Å, where the run that made its structure had 0.01.", "The single point of the path's start has a force of 0.16 eV/Å, where the run that made its structure had 0.02.", "The single point of the saddle has a force of 0.09 eV/Å, where the run that made its structure had 0.01.", "The single point of the path's end has a force of 0.08 eV/Å, where the run that made its structure had 0.01.", "The single point of the surface after the step, whose energy is the one used, lies 0.07 eV below the run that made its structure, so the two are probably in different electronic states."]}, "run_times": ["search for the lowest product with the learned potential PET-MAD and D3(BJ), 2 runs (115 to 130 atoms): 634 to 907 s each on 16 vCPUs (AMD EPYC).", "first guesses at the step's saddles with the learned potential PET-MAD and D3(BJ), 2 runs (115 to 130 atoms): 395 to 844 s each on 16 vCPUs (Intel Xeon).", "relaxations with a learned potential, and not DFT, 2 runs (100 to 115 atoms): 14 to 83 s each on one shared H100.", "checks of the proposed structures with the learned potential PET-MAD and D3(BJ), 3 runs (115 to 130 atoms): 218 to 574 s each on 8 vCPUs (Intel Xeon).", "r²SCAN+rVV10 relaxation in our DFT code, with the learned potential PET-MAD choosing the steps, 19 runs (100 to 115 atoms): 30 to 1,111 s each on 16 vCPUs (AMD EPYC, AMD EPYC 9755, Intel Xeon).", "r²SCAN+rVV10 single point in our DFT code, with a search for lower electronic states, 24 runs (100 to 115 atoms): 40 to 2,153 s each on 16 vCPUs (AMD EPYC, AMD EPYC 9755, Intel Xeon, Intel Xeon 6975P-C).", "r²SCAN+rVV10 relaxation of a molecule in our DFT code, with the learned potential PET-MAD choosing the steps (29 atoms): 91 s on 16 vCPUs (Intel Xeon).", "r²SCAN+rVV10 single point of a molecule in our DFT code, with a search for lower electronic states (29 atoms): 116 s on 16 vCPUs (AMD EPYC).", "search for the step's paths with the learned potential PET-MAD and D3(BJ) (115 atoms): 5,746 s on 16 vCPUs (AMD EPYC).", "searches for saddles and their ends with a learned potential, and not DFT, 3 runs (115 atoms): 37 to 183 s each on one shared H100.", "r²SCAN+rVV10 search for saddles and their ends in our DFT code, with the learned potential PET-MAD choosing the steps (115 atoms): 1,680 s on 16 vCPUs (Intel Xeon).", "r²SCAN+rVV10 relaxation of a molecule in our DFT code, with the learned potential PET-MAD choosing the steps, 2 runs (15 atoms): 46 to 68 s each on 8 vCPUs (Intel Xeon).", "r²SCAN+rVV10 single point of a molecule in our DFT code, with a search for lower electronic states, 3 runs (15 atoms): 78 to 90 s each on 8 vCPUs (Intel Xeon).", "rev-vdW-DF2 single point in our DFT code, with a search for lower electronic states, 2 runs (100 to 115 atoms): 135 to 140 s each on 16 vCPUs (AMD EPYC 9755, Intel Xeon).", "RPBE single point in our DFT code, with a search for lower electronic states, 2 runs (100 to 115 atoms): 63 to 82 s each on 16 vCPUs (AMD EPYC 9755, Intel Xeon 6975P-C).", "HSE06-D3(BJ) single point in our DFT code, with a search for lower electronic states, 2 runs (100 to 115 atoms): 19 to 29 s each on one H100.", "ωB97M-V single point in our DFT code, with a search for lower electronic states, 2 runs (100 to 115 atoms): 46 to 78 s each on one H100.", "rev-vdW-DF2 single point of a molecule in our DFT code, with a search for lower electronic states (15 atoms): 57 s on 8 vCPUs (Intel Xeon).", "RPBE single point of a molecule in our DFT code, with a search for lower electronic states (15 atoms): 23 s on 8 vCPUs (Intel Xeon).", "HSE06-D3(BJ) single point of a molecule in our DFT code, with a search for lower electronic states (15 atoms): 68 s on 8 vCPUs (Intel Xeon).", "ωB97M-V single point of a molecule in our DFT code, with a search for lower electronic states (15 atoms): 190 s on 8 vCPUs (Intel Xeon).", "rev-vdW-DF2 single points on 3 structures in our DFT code, with a search for lower electronic states (115 atoms): 459 s on 16 vCPUs (Intel Xeon).", "RPBE single points on 3 structures in our DFT code, with a search for lower electronic states (115 atoms): 350 s on 16 vCPUs (Intel Xeon).", "HSE06-D3(BJ) single points on 3 structures in our DFT code, with a search for lower electronic states (115 atoms): 96 s on one H100.", "ωB97M-V single points on 3 structures in our DFT code, with a search for lower electronic states (115 atoms): 252 s on one H100.", "r²SCAN+rVV10 single points on 3 structures in our DFT code, with a search for lower electronic states (115 atoms): 4,592 s on 16 vCPUs (Intel Xeon).", "r²SCAN+rVV10 force constants by finite differences in our DFT code, 4 runs (100 to 115 atoms): 461 to 1,384 s each on 16 vCPUs (AMD EPYC, Intel Xeon).", "r²SCAN+rVV10 force constants by finite differences in our DFT code (15 atoms): 313 s on 8 vCPUs (Intel Xeon)."]}